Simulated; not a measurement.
{"formula": "Y3Al5O12", "space_group": "Ia-3d", "property": "relaxed structure and ground state", "method": {"name": "revPBE", "program": "dft", "in_general": "The crystal is relaxed with density functional theory in a plane-wave PAW code, using revPBE, a GGA functional, with spin. DFT starts from a learned potential's guess (PET-MAD or PET-OMat) where that lies near the starting structure, and from the starting structure too where the guess goes far. A few collinear magnetic orders are tried wherever a moment survives, and the relaxation keeps the starting symmetry unless such an order lowers it. All this is at 0 K, for perfectly ordered crystals, without zero-point energy, spin–orbit coupling, a Hubbard U or long-range dispersion forces."}, "structure": {"cell": {"a": 12.184}, "sites": [["Y", "24c", 0.125, 0, 0.25], ["Al", "16a", 0, 0, 0], ["Al", "24d", 0.375, 0, 0.25], ["O", "96h", 0.0301, 0.05, 0.6494]], "relaxed_in": "revPBE", "starting_structure": "a measured one from the Crystallography Open Database", "before_relaxation": {"space_group": "Ia-3d", "cell": {"a": 12}, "sites": [["Y", "24c", 0.125, 0, 0.25], ["Al", "16a", 0, 0, 0], ["Al", "24d", 0.375, 0, 0.25], ["O", "96h", 0.0303, 0.0506, 0.6488]]}}, "values": {"volume_Å3_per_atom": 11.3, "density_g_per_cm3": 4.36, "formation_energy_eV_per_atom": -3.085, "band_gap_eV": 4.65, "least_direct_gap_eV": 4.65, "magnetic_order": "none"}, "measured": ["Measured at an unlisted temperature: a = 12.000 Å (Dobrzycki et al., Inorganic Chemistry, 2004; COD 4312143). The relaxed volume is 4.7% larger. In the measured cell, the relaxed fractional coordinates put every atom within 0.01 Å of its measured place."], "notes_on_the_results": {"notes": ["Relaxed Y₃Al₅O₁₂: space group Ia-3d, 80 atoms in the primitive cell, 11.30 Å³ per atom, 4.36 g/cm³", "Neighbours: Y has 8 O (4 at 2.33 and 4 at 2.48 Å). Al1 has 6 O at 1.95 Å [AlO₆ octahedron, angles 87 to 93°]. Al2 has 4 O at 1.79 Å [AlO₄ tetrahedron, angles 100 to 115°]. O has 2 Al at 1.79 and 1.95 Å (131° apart) and 2 Y at 2.33 and 2.48 Å. The shortest Y–Al distance is 3.05 Å, Al–Al 3.41 Å and Y–Y 3.73 Å.", "Formation energy: −3.085 eV per atom, from hcp Y (space group P6_3/mmc), fcc Al (space group Fm-3m) and O₂ molecules.", "Magnetism: no moments survive from a start with parallel spins.", "Band gap (revPBE): 4.65 eV, direct, at Γ."]}, "run_times": {"this_calculation": ["The learned potential PET-MAD, first guess at the structure, which DFT may not use (80 atoms): 15 s on 4 vCPUs (AMD EPYC).", "revPBE single point, 2 runs (80 atoms): 10 s (4×4×4 k-mesh) and 16 s (3×3×3 k-mesh, spin-polarised) on 16 vCPUs.", "revPBE relaxation (80 atoms, 3×3×3 k-mesh, 6 steps): 29 s on 16 vCPUs (Intel Xeon).", "revPBE single point with band energies, 3 runs (80 atoms, 3×3×3 k-mesh): from 8 s (bands at 2 k-points) to 15 s (bands at 8 k-points) on 16 vCPUs (Intel Xeon), summing to 33 s.", "Together these used 24 vCPU-minutes."]}}